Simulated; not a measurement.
{"material": "amorphous SiO₂/largely crystalline HfO₂ with an oxide layer of Ag", "family": "dipole layers between amorphous silica and largely crystalline hafnia", "design": {"dopant": "Ag", "codopant": null, "share": 50}, "added_cations_1e14_per_cm2": {"Ag": 7.26}, "method": "Learned potentials made this structure. NEP89 quenched the two films, and PET-MAD relaxed them, and then, with every mass set to 25 u, melted the middle of the stack at 5000 K, held it at 3200 K for 4.5 ps, cooled it to 1400 K in 9 ps and then to 100 K, and relaxed it. r²SCAN at 500 eV (PAW, Γ point, dipole correction) then relaxed it for up to 12 steps, towards 0.12 eV/Å. Atoms tagged 0 stayed where the potentials put them, and those tagged 2 moved as one body. The undoped stacks' and crystalline oxides' values were calculated beforehand in the DFT code, with the same PAW files. A threshold shift is the vacuum step of a blank, which is the same stack with a layer of HfO₂, less this stack's.", "check_against_measurements": "This method missed its check: for six elements, differences between mean shifts were 0.32 V off, where 0.25 was allowed and predicting no change gives 0.44. That supports a large change's direction, and not its size. The other quantities are unchecked. No measured shift was compared for Ag.", "limits": "There is no silicon channel, gate metal or fixed charge, and the layer was put at the interface by hand. The potentials have no explicit long-range electrostatics. PET-MAD's energies favour large dipoles more than r²SCAN's do, so it probably exaggerates differences between layers. The slab's free faces can set its gap. The melt's height is fixed by an assumed volume for each oxide, which the added thickness mostly repeats.", "note": "This is one small glass. Its step scatters from glass to glass by 0.6 to 1.2 V, depending on the layer, so only the mean of many is a prediction. A state's shares are as the DFT code divides it among the atoms, and another division would give other shares.", "zero_of_the_shifts": "The blank only adds HfO₂ to HfO₂, which should shift nothing, yet its vacuum step lies 0.26 ± 0.05 V from that of the stack with no layer, for an unknown cause. So the zero of these shifts is unsure by about that much, and those from the blank were mostly more negative than the measured ones.", "threshold_shift_of_all_cells_V": {"mean": -0.943, "standard_error": 0.082, "cells": 121, "mean_from_the_stack_with_no_layer": -0.669}, "r2SCAN": {"vacuum_step_hafnia_less_silica_eV": 0.592, "slab_gap_eV": 1.235, "highest_filled_state_shares": {"Si": 0.0, "O": 0.51, "Hf": 0.04, "Ag": 0.46}, "lowest_empty_state_shares": {"Si": 0.02, "O": 0.33, "Hf": 0.02, "Ag": 0.63}, "threshold_shift_V": -2.197, "largest_force_left_eV_per_angstrom": 0.577, "dopants": {"Ag": {"effective_coordination_number": 3.11, "oxygen_bond_angstrom": 2.331, "share_of_its_oxygens_on_Si": 0.55, "share_of_its_oxygens_on_Hf": 0.64}}, "Si_O_Si_bridges": 43, "oxygens_on_one_Si": 11, "O_O_bonds": 0}, "structure_from_the_learned_potentials": {"cell_angstrom": [10.5, 10.5, 28.0], "elements": "Si Si O O Si O O Si O Si Si Si O O O O Si Si O O O O Si O O O O O Si O Si O O O O O Si O Si O Si O O O O O O O O O Si O Si Si Si Si O Si O O O O O Si Si O O O O O O Si O Hf O Hf O O O O O O O O O Hf O Hf Hf O O O O O O Hf Hf O Hf Hf O O O O O O Hf Hf O Hf Hf Hf O O Hf O Hf O O Hf O Hf O O Hf Hf O Hf O O O O O O Hf O O O O Hf O Hf O O O Ag O Ag O Ag Ag Ag O Ag Ag Ag", "tags": "011000010001101000101101010110100101011010111000000101110001111011010101222121111121211212211212111121122221112122212222222212112221112211221111111111111111", "positions_angstrom": [[4.136, 7.156, 6.233], [7.798, 9.729, 12.483], [7.801, 3.201, 11.225], [8.192, 3.64, 8.552], [0.783, 10.255, 5.885], [3.46, 0.611, 8.917], [5.888, 6.121, 8.452], [4.142, 6.328, 11.495], [10.328, 5.417, 7.83], [1.398, 2.364, 6.379], [1.23, 7.497, 5.804], [6.66, 7.072, 13.11], [7.909, 6.584, 12.159], [1.045, 3.868, 5.955], [2.877, 2.77, 10.137], [9.166, 0.664, 8.75], [3.33, 0.616, 7.31], [4.938, 7.411, 8.849], [5.245, 6.477, 12.61], [4.761, 0.127, 6.771], [1.994, 10.224, 13.976], [8.74, 10.117, 13.746], [5.347, 4.935, 7.43], [3.07, 0.54, 11.59], [4.253, 4.158, 8.339], [4.394, 7.978, 15.051], [7.31, 9.97, 6.986], [1.35, 6.354, 9.74], [9.068, 7.101, 11.023], [4.71, 5.647, 6.114], [8.756, 3.875, 10.071], [0.608, 2.029, 7.76], [0.932, 1.259, 5.25], [1.054, 0.79, 10.002], [3.703, 7.352, 7.792], [4.265, 4.848, 10.866], [5.804, 9.42, 7.055], [5.471, 2.519, 10.432], [6.16, 3.6, 17.978], [8.168, 1.87, 6.605], [10.449, 1.618, 9.176], [9.794, 10.191, 6.482], [7.181, 0.58, 11.671], [6.626, 8.706, 12.966], [2.642, 6.593, 12.027], [0.265, 6.257, 5.361], [1.03, 7.616, 7.434], [5.348, 8.243, 5.986], [2.071, 10.156, 6.904], [5.714, 8.797, 8.558], [7.937, 3.423, 6.978], [10.055, 2.884, 10.058], [8.584, 0.428, 7.229], [2.621, 1.168, 10.192], [4.283, 3.557, 9.913], [1.224, 6.122, 11.355], [6.418, 3.913, 6.801], [10.377, 4.962, 6.268], [2.784, 7.264, 5.376], [4.469, 7.444, 10.355], [0.014, 7.123, 11.862], [9.058, 5.405, 10.426], [6.047, 2.45, 13.128], [0.256, 6.779, 8.599], [3.1, 0.613, 13.212], [6.8, 6.42, 14.576], [2.973, 2.084, 6.68], [9.543, 7.554, 9.398], [0.846, 8.879, 5.034], [0.85, 4.645, 11.817], [8.918, 4.305, 6.023], [6.594, 2.174, 11.65], [3.609, 0.372, 22.902], [10.229, 7.369, 21.438], [6.095, 2.12, 21.138], [1.01, 7.64, 17.39], [6.092, 5.619, 21.145], [4.806, 7.316, 19.395], [3.226, 2.141, 13.813], [5.137, 9.09, 17.351], [2.344, 7.362, 18.923], [9.906, 9.01, 17.104], [0.843, 9.118, 21.146], [1.538, 7.902, 15.445], [0.841, 5.62, 21.152], [8.808, 9.001, 18.811], [9.98, 5.871, 17.311], [2.316, 2.12, 22.53], [5.121, 1.763, 14.828], [8.857, 3.868, 22.907], [8.818, 2.125, 20.943], [8.674, 8.827, 11.383], [7.638, 10.387, 17.921], [3.571, 2.127, 20.946], [4.658, 0.314, 19.253], [10.228, 3.869, 21.435], [9.152, 1.888, 18.387], [9.745, 3.904, 19.211], [3.187, 9.42, 15.506], [5.758, 0.663, 17.564], [6.093, 9.118, 21.143], [2.042, 5.711, 17.076], [7.01, 2.253, 18.476], [3.569, 9.117, 20.95], [3.607, 3.869, 22.905], [8.815, 5.618, 20.95], [2.315, 5.618, 22.535], [3.628, 5.688, 18.672], [4.862, 5.918, 17.129], [3.74, 8.926, 18.86], [2.314, 9.118, 22.533], [8.398, 10.141, 15.809], [8.857, 0.372, 22.897], [8.856, 7.369, 22.908], [7.564, 9.118, 22.531], [7.566, 8.395, 15.981], [10.232, 0.37, 21.43], [6.416, 3.868, 22.956], [3.566, 5.618, 20.948], [7.566, 2.12, 22.527], [3.606, 7.368, 22.903], [4.981, 0.37, 21.432], [6.418, 0.371, 22.956], [1.166, 3.868, 22.962], [0.853, 4.285, 17.945], [7.564, 5.618, 22.533], [6.594, 0.604, 15.573], [5.803, 7.414, 16.268], [1.168, 0.37, 22.956], [1.166, 7.371, 22.966], [6.416, 7.37, 22.959], [4.031, 0.724, 16.305], [2.35, 9.323, 17.401], [9.92, 0.323, 19.313], [4.978, 3.869, 21.431], [8.818, 9.115, 20.948], [5.08, 4.044, 19.132], [10.096, 7.394, 19.311], [0.844, 2.121, 21.143], [4.978, 7.367, 21.432], [0.606, 2.404, 17.529], [8.588, 5.822, 18.833], [7.536, 7.454, 18.618], [9.057, 1.508, 16.419], [5.442, 2.849, 16.676], [2.702, 1.821, 18.77], [2.322, 4.146, 19.15], [10.24, 3.082, 15.346], [7.328, 4.698, 17.74], [1.784, 3.546, 13.293], [9.508, 4.741, 13.257], [0.147, 8.638, 13.856], [4.482, 0.031, 13.837], [1.072, 5.667, 14.928], [8.699, 6.09, 15.555], [7.563, 9.513, 9.62]]}, "structure_after_r2SCAN": {"cell_angstrom": [10.5, 10.5, 28.0], "elements": "Si Si O O Si O O Si O Si Si Si O O O O Si Si O O O O Si O O O O O Si O Si O O O O O Si O Si O Si O O O O O O O O O Si O Si Si Si Si O Si O O O O O Si Si O O O O O O Si O Hf O Hf O O O O O O O O O Hf O Hf Hf O O O O O O Hf Hf O Hf Hf O O O O O O Hf Hf O Hf Hf Hf O O Hf O Hf O O Hf O Hf O O Hf Hf O Hf O O O O O O Hf O O O O Hf O Hf O O O Ag O Ag O Ag Ag Ag O Ag Ag Ag", "tags": "011000010001101000101101010110100101011010111000000101110001111011010101222121111121211212211212111121122221112122212222222212112221112211221111111111111111", "positions_angstrom": [[4.136, 7.156, 6.233], [7.846, 9.92, 12.244], [7.908, 3.443, 11.183], [8.192, 3.64, 8.552], [0.783, 10.255, 5.885], [3.46, 0.611, 8.917], [5.888, 6.121, 8.452], [3.981, 6.459, 11.47], [10.328, 5.417, 7.83], [1.398, 2.364, 6.379], [1.23, 7.497, 5.804], [6.651, 7.255, 12.67], [7.501, 6.931, 11.322], [1.045, 3.868, 5.955], [2.855, 2.801, 10.11], [9.166, 0.664, 8.75], [3.33, 0.616, 7.31], [4.938, 7.411, 8.849], [5.158, 6.626, 12.516], [4.761, 0.127, 6.771], [2.053, 10.837, 14.075], [8.884, 10.255, 13.436], [5.347, 4.935, 7.43], [3.108, 0.604, 11.556], [4.253, 4.158, 8.339], [4.484, 8.184, 14.658], [7.31, 9.97, 6.986], [1.26, 6.37, 9.827], [8.938, 7.479, 10.715], [4.71, 5.647, 6.114], [8.875, 4.029, 9.996], [0.608, 2.029, 7.76], [0.932, 1.259, 5.25], [1.042, 0.808, 10.006], [3.703, 7.352, 7.792], [4.041, 4.958, 10.864], [5.804, 9.42, 7.055], [5.494, 2.744, 10.447], [6.63, 3.839, 17.666], [8.168, 1.87, 6.605], [10.435, 1.63, 9.17], [9.794, 10.191, 6.482], [7.165, 0.884, 11.649], [6.665, 8.907, 12.731], [2.473, 6.744, 12.036], [0.265, 6.257, 5.361], [1.03, 7.616, 7.434], [5.348, 8.243, 5.986], [2.071, 10.156, 6.904], [5.714, 8.797, 8.558], [7.937, 3.423, 6.978], [10.117, 2.949, 10.026], [8.584, 0.428, 7.229], [2.604, 1.194, 10.166], [4.22, 3.664, 9.923], [0.959, 6.329, 11.438], [6.418, 3.913, 6.801], [10.377, 4.962, 6.268], [2.784, 7.264, 5.376], [4.326, 7.522, 10.3], [-0.21, 7.45, 11.727], [9.232, 5.535, 10.313], [6.254, 2.915, 13.085], [0.256, 6.779, 8.599], [3.22, 0.955, 13.142], [7.163, 6.564, 14.018], [2.973, 2.084, 6.68], [9.518, 7.682, 9.163], [0.846, 8.879, 5.034], [0.554, 5.034, 12.322], [8.918, 4.305, 6.023], [6.668, 2.505, 11.62], [4.076, 0.602, 22.552], [10.695, 7.6, 21.088], [6.562, 2.35, 20.788], [1.337, 7.878, 17.105], [6.559, 5.849, 20.796], [5.224, 7.562, 19.013], [3.492, 2.532, 13.485], [5.248, 9.324, 16.836], [2.754, 7.514, 18.545], [10.142, 9.2, 16.72], [1.31, 9.348, 20.796], [1.832, 8.356, 15.172], [1.308, 5.85, 20.802], [9.172, 9.239, 18.521], [10.368, 6.115, 16.884], [2.782, 2.351, 22.18], [5.362, 2.071, 14.707], [9.324, 4.099, 22.557], [9.285, 2.355, 20.593], [8.535, 9.175, 10.962], [7.857, 10.43, 17.574], [4.038, 2.357, 20.596], [5.121, 0.46, 18.945], [10.695, 4.1, 21.085], [9.625, 2.195, 18.059], [10.242, 4.145, 18.83], [3.459, 9.723, 15.373], [6.136, 0.912, 17.303], [6.56, 9.349, 20.793], [2.439, 5.984, 16.598], [7.453, 2.447, 18.106], [4.036, 9.348, 20.6], [4.073, 4.099, 22.555], [9.282, 5.849, 20.6], [2.781, 5.848, 22.185], [4.077, 5.902, 18.333], [5.259, 6.106, 16.73], [4.081, 9.127, 18.559], [2.781, 9.348, 22.184], [8.636, 10.283, 15.546], [9.324, 0.602, 22.547], [9.322, 7.6, 22.558], [8.03, 9.348, 22.181], [7.75, 8.52, 15.606], [10.698, 0.6, 21.08], [6.883, 4.098, 22.606], [4.033, 5.849, 20.598], [8.032, 2.351, 22.177], [4.073, 7.599, 22.553], [5.448, 0.6, 21.082], [6.885, 0.602, 22.606], [1.633, 4.098, 22.612], [1.275, 4.545, 17.471], [8.03, 5.848, 22.183], [6.819, 0.831, 15.269], [5.959, 7.642, 15.781], [1.635, 0.601, 22.606], [1.632, 7.602, 22.616], [6.882, 7.6, 22.609], [4.255, 1.142, 16.196], [2.575, 9.624, 17.245], [10.299, 0.578, 18.918], [5.444, 4.099, 21.081], [9.284, 9.346, 20.598], [5.552, 4.286, 18.805], [10.559, 7.659, 18.915], [1.31, 2.352, 20.793], [5.445, 7.598, 21.082], [0.95, 2.69, 17.018], [9.042, 6.055, 18.498], [7.977, 7.655, 18.439], [9.382, 1.582, 16.13], [5.863, 3.173, 16.362], [3.23, 2.094, 18.321], [2.747, 4.375, 18.683], [11.163, 2.075, 14.75], [7.81, 4.906, 17.414], [2.01, 3.768, 12.925], [9.082, 4.516, 13.473], [0.286, 8.94, 13.77], [4.586, 0.315, 13.735], [2.086, 6.146, 14.408], [9.111, 6.682, 15.182], [6.703, 10.496, 9.682]]}, "run_times": ["melt and quench of 2 cells with the learned potential PET-MAD, 64 runs (156 atoms): 2,082 to 5,046 s each on 4 vCPUs (AMD EPYC, Intel Xeon).", "r²SCAN relaxation, 124 runs (156 atoms): 103 to 966 s each on 16 vCPUs (AMD EPYC, Intel Xeon).", "HSE06 single point, 4 runs (156 atoms): 426 to 676 s each on 16 vCPUs (AMD EPYC, Intel Xeon)."]}